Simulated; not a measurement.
{"formula": "Cu2HfTe2S", "space_group": "C2/m", "property": "effective masses", "method": {"name": "r²SCAN without spin–orbit coupling or phonons, as the bare bands' conductivity masses, averaged over each edge's carriers at 300 K", "program": "The DFT code and BoltzTraP2 26.3.1", "known_error": "In our tests against HSE06 with spin–orbit coupling, r²SCAN's mean masses were 8% off for the electrons of 12 semiconductors and 13% off for the holes of nine, which were mostly too light."}, "notes": ["A carrier's mass is the harmonic mean over directions.", "The distance to the next band is the least at one k-point, among the states within 0.1 eV of the edge.", "Spin–orbit coupling on its heavy atoms can change the masses markedly.", "Coordinates of k are in the reciprocal axes of the conventional cell.", "The remaining notes are on the crystal's structure and ground state.", "r²SCAN puts Cu's and Ag's filled d levels too high, so such a compound's gap is typically 0.6 to 1.1 eV too narrow, and can close."], "structure": {"cell": {"a": 19.547, "b": 3.986, "c": 7.227, "beta": 98.42}, "sites": [["Cu", "4i", 0.0415, 0, 0.1614], ["Cu", "4i", 0.2872, 0, 0.5772], ["Hf", "4i", 0.3608, 0, 0.9498], ["Te", "4i", 0.2505, 0, 0.2161], ["Te", "4i", 0.4209, 0, 0.625], ["S", "4i", 0.083, 0, 0.8789]], "relaxed_in": "r²SCAN", "starting_structure": "a calculated one from the Open Quantum Materials Database"}, "values": {"electron_mass_mₑ": 0.91, "electron_masses_by_direction_mₑ": {"along b": 0.44, "at 3° from the normal to the bc plane": 1.3, "at 3° from c": 3.4}, "electron_density_of_states_mass_mₑ": 1.4, "effective_density_of_conduction_states_at_300_K_per_cm3": 4.1e+19, "conduction_bottom_at": "zone-boundary point k = (0, 0, 0.5)", "distance_to_the_next_conduction_band_eV": 0.37, "hole_mass_mₑ": 0.36, "hole_masses_by_direction_mₑ": {"along b": 0.14, "at 3° from the normal to the ab plane": 1.2, "at 3° from a": 2.3}, "hole_density_of_states_mass_mₑ": 0.68, "effective_density_of_valence_states_at_300_K_per_cm3": 1.4e+19, "valence_top_at": "Γ", "distance_to_the_next_valence_band_eV": 0.23}, "ground_state": {"method": "r²SCAN", "program": "dft", "energy_above_hull_meV_per_atom": 26, "magnetic_order": "none"}, "run_times": {"this_property": ["r²SCAN single point with band energies, 6 runs (12 atoms, 96 k-points): from 14 s (bands at 64 k-points) to 47 s (bands at 320 k-points) on 16 vCPUs (AMD EPYC), summing to 2.9 min.", "BoltzTraP2, band interpolation and Boltzmann transport (12 atoms, 6 bands, 613 irreducible k-points): 28 s on 4 vCPUs (AMD EPYC).", "Together these used 47 vCPU-minutes."]}}